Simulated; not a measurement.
{"material": "amorphous Zr₀.₉La₀.₁O₁.₉₅ on SiGe", "family": "amorphous insulators on silicon, germanium and other cubic channels", "design": {"channel": "SiGe", "host": "Zr", "guest": "La", "share": 0.1, "nitrogen": 0}, "what": "one periodic stack of amorphous Zr₀.₉La₀.₁O₁.₉₅ and SiGe(001), with two interfaces", "formula": "La4Zr35Ge44O92Si44", "method": "A stack is periodic, with two abrupt interfaces on SiGe(001), and has no native oxide, interlayer, hydrogen or fixed charge. The insulator has just enough extra anions to take the electrons of the faces' cut bonds. The channel is an unstrained, ordered cell of eight atoms, and not a random alloy. The insulator was melted and quenched between the faces by the learned potential PET-MAD, with every mass set to 25 u, under restraints that keep the channel whole, its back bonds free of anions, the anions apart and the film unpolarised. Then r²SCAN relaxed it for up to about eight steps at one k-point, with the channel's inner planes held, and lined up the two sides by the potentials at their atoms. The insulator's edges are medians over 6 cells of the glass alone, which PET-MAD quenched and r²SCAN relaxed. They are from PBE0 with 1/ε∞ of exact exchange, in one snapshot of PET-MAD's zero-point and 300 K vibrations. The channel's edges are HSE06's at r²SCAN's lattice, with the valence edge raised as spin–orbit coupling raises r²SCAN's. The code is our DFT code, but for the channel's lattice and spin–orbit shift and the glass's ε∞, which are VASP's.", "check_against_measurements": {"summary": "This method failed its check, against internal photoemission from one group on 12 channels and photoemission from seven groups on silicon. Between channels, a change in the insulator's conduction edge over the channel's valence edge was 0.68 eV off (root mean square), where 0.5 was allowed and predicting no change gives 0.70. A change of insulator was 0.69 eV off for electrons, against 0.64, and 0.87 for holes, against 0.92. Without silica, both were about twice as far off as predicting no change. Against internal photoemission, the conduction edges of insulators other than silica lay 0.5 eV too low on silicon, on average, and 0.5 eV too high on germanium. Barriers for holes were 0.7 eV too high on average, and Al₂O₃'s and HfO₂'s on silicon 0.9 to 2.3 eV too high. Nine of the alloy channels weren't compared, SiGe among them. The channel's gap, which the barrier for electrons subtracts, is unchecked, as are the density, the permittivity and the bonds.", "properties": {}}, "caveats": ["The potential feels no long-range field, and it sets where the ions near the interface end up, and so the interface's dipole. Melting eight pairs again in r²SCAN moved their mean barriers by up to 0.7 eV, and the standard errors leave that out.", "A stack has a gap if r²SCAN gives it over 0.3 eV at its one k-point. The others are averaged in, and the mean is unsound if they are the majority.", "By our own rule, a cell is partly crystallised if its cations' strongest Bragg peak is over half a perfect crystal's. Glassy ones have 0.15 to 0.4 of it, and some lie between.", "The hybrid's gaps of these glasses can miss those of real films by about 2 eV either way. Silica's is 9.9 eV against a measured 8.9 (Afanas'ev and Stesmans, 2000)."], "this_stack": {"electron_barrier_ev": 0.861, "hole_barrier_ev": 3.824, "r2scan_gap_at_one_k_point_ev": 1.159}, "mean_of_all_stacks": {"electron_barrier_ev": 1.502, "hole_barrier_ev": 3.181, "percent_with_a_gap": 100.0}, "partly_crystallised": false, "strongest_bragg_peak_of_the_cations": 0.311, "mean_atom_of_the_channel_faces": {"bonds_to_insulator_anions": 2.062, "bonds_to_insulator_cations": 0.0, "bonds_along_the_face": 0.0, "share_with_under_four_bonds": 0.125}, "largest_force_left_ev_angstrom": 0.076, "quench_ps": 13.8, "structure_from_learned_potential": {"lattice_angstrom": [[11.106, 0.0, 0.0], [0.0, 11.106, 0.0], [0.0, 0.0, 30.911]], "sites_fractional": [["Si", 0.9926, 0.9633, 0.4483], ["Ge", 0.254, 0.2573, 0.459], ["Si", 0.0302, 0.5152, 0.4444], ["Ge", 0.2226, 0.736, 0.4442], ["Si", 0.5125, 0.0169, 0.454], ["Ge", 0.7253, 0.2277, 0.445], ["Si", 0.4441, 0.5012, 0.464], ["Ge", 0.7822, 0.7513, 0.4415], ["Si", 0.1337, 0.3681, 0.4047], ["Ge", 0.3792, 0.1325, 0.4079], ["Si", 0.1206, 0.8752, 0.3989], ["Ge", 0.3747, 0.6241, 0.4057], ["Si", 0.6223, 0.3786, 0.4044], ["Ge", 0.8873, 0.1183, 0.4077], ["Si", 0.6205, 0.8741, 0.4087], ["Ge", 0.8945, 0.6164, 0.3972], ["Si", 0.0039, 0.2501, 0.361], ["Ge", 0.2535, 0.0067, 0.3605], ["Si", 0.0049, 0.7512, 0.3551], ["Ge", 0.2483, 0.4998, 0.3594], ["Si", 0.4998, 0.2521, 0.3601], ["Ge", 0.7468, 0.9995, 0.3617], ["Si", 0.5033, 0.7495, 0.3618], ["Ge", 0.7478, 0.4994, 0.3585], ["Si", 0.1223, 0.125, 0.3144], ["Ge", 0.3778, 0.375, 0.3144], ["Si", 0.1223, 0.625, 0.3144], ["Ge", 0.3778, 0.875, 0.3144], ["Si", 0.6223, 0.125, 0.3144], ["Ge", 0.8778, 0.375, 0.3144], ["Si", 0.6223, 0.625, 0.3144], ["Ge", 0.8778, 0.875, 0.3144], ["Si", 0.0027, 0.0, 0.2695], ["Ge", 0.2472, 0.25, 0.2695], ["Si", 0.0027, 0.5, 0.2695], ["Ge", 0.2472, 0.75, 0.2695], ["Si", 0.5027, 0.0, 0.2695], ["Ge", 0.7472, 0.25, 0.2695], ["Si", 0.5027, 0.5, 0.2695], ["Ge", 0.7472, 0.75, 0.2695], ["Si", 0.1223, 0.375, 0.2246], ["Ge", 0.3778, 0.125, 0.2246], ["Si", 0.1223, 0.875, 0.2246], ["Ge", 0.3778, 0.625, 0.2246], ["Si", 0.6223, 0.375, 0.2246], ["Ge", 0.8778, 0.125, 0.2246], ["Si", 0.6223, 0.875, 0.2246], ["Ge", 0.8778, 0.625, 0.2246], ["Si", 0.0027, 0.25, 0.1796], ["Ge", 0.2472, 0.0, 0.1796], ["Si", 0.0027, 0.75, 0.1796], ["Ge", 0.2472, 0.5, 0.1796], ["Si", 0.5027, 0.25, 0.1796], ["Ge", 0.7472, 0.0, 0.1796], ["Si", 0.5027, 0.75, 0.1796], ["Ge", 0.7472, 0.5, 0.1796], ["Si", 0.1223, 0.125, 0.1347], ["Ge", 0.3778, 0.375, 0.1347], ["Si", 0.1223, 0.625, 0.1347], ["Ge", 0.3778, 0.875, 0.1347], ["Si", 0.6223, 0.125, 0.1347], ["Ge", 0.8778, 0.375, 0.1347], ["Si", 0.6223, 0.625, 0.1347], ["Ge", 0.8778, 0.875, 0.1347], ["Si", 0.0026, 0.9993, 0.0903], ["Ge", 0.2524, 0.248, 0.0897], ["Si", 0.0051, 0.4972, 0.0903], ["Ge", 0.2476, 0.7453, 0.0877], ["Si", 0.5018, 0.0065, 0.0896], ["Ge", 0.7408, 0.2544, 0.0901], ["Si", 0.5058, 0.4995, 0.086], ["Ge", 0.7493, 0.7496, 0.0863], ["Si", 0.1377, 0.3824, 0.0468], ["Ge", 0.3942, 0.1432, 0.0418], ["Si", 0.1205, 0.8773, 0.044], ["Ge", 0.3794, 0.6245, 0.0399], ["Si", 0.6118, 0.3582, 0.0394], ["Ge", 0.8809, 0.1332, 0.0497], ["Si", 0.6232, 0.8885, 0.0441], ["Ge", 0.8776, 0.6088, 0.0425], ["Si", 0.0052, 0.2594, 0.0086], ["Ge", 0.2665, 0.9927, 0.0058], ["Si", 0.0114, 0.681, 0.9891], ["Ge", 0.2539, 0.4928, 0.99], ["Si", 0.5187, 0.2299, 0.9766], ["Ge", 0.7403, 0.0379, 0.9994], ["Si", 0.4856, 0.7837, 0.0008], ["Ge", 0.769, 0.459, 0.9958], ["O", 0.6968, 0.5594, 0.7609], ["O", 0.5916, 0.7582, 0.719], ["O", 0.6563, 0.1594, 0.9678], ["Zr", 0.0917, 0.9875, 0.6455], ["Zr", 0.9383, 0.275, 0.6115], ["Zr", 0.3422, 0.4456, 0.6941], ["Zr", 0.387, 0.9841, 0.9181], ["O", 0.842, 0.3911, 0.6568], ["O", 0.3329, 0.8615, 0.5719], ["O", 0.7402, 0.3093, 0.4954], ["Zr", 0.0529, 0.3102, 0.7529], ["Zr", 0.9113, 0.3613, 0.916], ["O", 0.3745, 0.2962, 0.6527], ["La", 0.4258, 0.9647, 0.8159], ["O", 0.3682, 0.3801, 0.4663], ["O", 0.8715, 0.71, 0.8164], ["O", 0.5549, 0.1654, 0.7864], ["Zr", 0.0395, 0.6993, 0.5925], ["Zr", 0.7618, 0.8636, 0.8178], ["O", 0.9251, 0.9328, 0.6153], ["O", 0.8267, 0.381, 0.5736], ["O", 0.6003, 0.3512, 0.7015], ["O", 0.4772, 0.6905, 0.5902], ["O", 0.7144, 0.0763, 0.7142], ["O", 0.1247, 0.3646, 0.8052], ["Zr", 0.2554, 0.8033, 0.732], ["O", 0.4363, 0.9639, 0.4951], ["O", 0.5433, 0.4416, 0.8199], ["O", 0.7684, 0.4672, 0.9377], ["O", 0.5596, 0.7511, 0.9569], ["O", 0.6062, 0.802, 0.5211], ["O", 0.6066, 0.2635, 0.8774], ["Zr", 0.2597, 0.9846, 0.5319], ["O", 0.5814, 0.4661, 0.4463], ["La", 0.751, 0.5388, 0.8373], ["Zr", 0.271, 0.2549, 0.5966], ["O", 0.0536, 0.1772, 0.9696], ["O", 0.5644, 0.3218, 0.5957], ["O", 0.119, 0.6209, 0.4624], ["O", 0.7312, 0.7229, 0.607], ["O", 0.3011, 0.0556, 0.868], ["O", 0.2423, 0.6391, 0.6895], ["Zr", 0.4811, 0.4891, 0.5798], ["Zr", 0.6906, 0.1217, 0.8958], ["O", 0.1591, 0.4177, 0.7064], ["Zr", 0.0401, 0.0118, 0.7508], ["O", 0.3829, 0.7613, 0.7741], ["O", 0.9549, 0.9531, 0.6984], ["O", 0.8052, 0.9876, 0.948], ["Zr", 0.5624, 0.753, 0.8926], ["O", 0.8645, 0.2002, 0.8981], ["La", 0.1039, 0.1184, 0.9031], ["O", 0.6628, 0.8994, 0.6584], ["O", 0.9669, 0.8047, 0.5454], ["O", 0.9486, 0.4583, 0.4823], ["O", 0.3183, 0.4341, 0.872], ["O", 0.375, 0.2854, 0.7348], ["O", 0.9147, 0.9211, 0.7865], ["O", 0.1281, 0.6035, 0.9786], ["O", 0.932, 0.1702, 0.7642], ["Zr", 0.5916, 0.7279, 0.6511], ["Zr", 0.8147, 0.0163, 0.6592], ["O", 0.273, 0.8006, 0.4937], ["O", 0.225, 0.1194, 0.6462], ["Zr", 0.1427, 0.4606, 0.859], ["O", 0.9303, 0.4632, 0.8627], ["O", 0.8939, 0.5984, 0.5636], ["O", 0.4407, 0.1342, 0.9473], ["Zr", 0.0639, 0.5795, 0.703], ["O", 0.5711, 0.5739, 0.8892], ["Zr", 0.5645, 0.9507, 0.7135], ["O", 0.1252, 0.0089, 0.5772], ["Zr", 0.9561, 0.9896, 0.5497], ["Zr", 0.5702, 0.239, 0.6528], ["Zr", 0.5323, 0.3366, 0.7685], ["O", 0.2184, 0.0043, 0.9496], ["O", 0.4161, 0.8102, 0.6694], ["O", 0.4142, 0.5406, 0.6421], ["O", 0.8828, 0.8714, 0.4619], ["O", 0.125, 0.6364, 0.8425], ["O", 0.4029, 0.8216, 0.8801], ["Zr", 0.8, 0.4774, 0.5176], ["Zr", 0.0431, 0.7741, 0.8169], ["O", 0.1863, 0.9571, 0.704], ["O", 0.9686, 0.6117, 0.6481], ["O", 0.7611, 0.0498, 0.8373], ["O", 0.9091, 0.3581, 0.9864], ["O", 0.1429, 0.8098, 0.6339], ["O", 0.1959, 0.6284, 0.5841], ["Zr", 0.3154, 0.1282, 0.703], ["O", 0.7305, 0.3177, 0.7675], ["O", 0.9002, 0.1607, 0.5611], ["O", 0.4505, 0.576, 0.5103], ["O", 0.4867, 0.0898, 0.6746], ["O", 0.6195, 0.1146, 0.4704], ["O", 0.3416, 0.3939, 0.5654], ["O", 0.7474, 0.8085, 0.8839], ["O", 0.7183, 0.1507, 0.627], ["O", 0.1627, 0.8997, 0.7856], ["Zr", 0.5351, 0.6557, 0.7673], ["O", 0.943, 0.4627, 0.7352], ["O", 0.5634, 0.9835, 0.8867], ["O", 0.332, 0.1308, 0.5552], ["O", 0.9632, 0.1405, 0.6533], ["O", 0.3924, 0.9843, 0.74], ["O", 0.068, 0.0013, 0.4923], ["O", 0.6384, 0.942, 0.7758], ["Zr", 0.4901, 0.412, 0.8876], ["O", 0.1558, 0.1648, 0.7391], ["Zr", 0.3107, 0.718, 0.6258], ["Zr", 0.8895, 0.8484, 0.9192], ["Zr", 0.7927, 0.5332, 0.6147], ["O", 0.6129, 0.7333, 0.8217], ["O", 0.7741, 0.6583, 0.4904], ["Zr", 0.7372, 0.1322, 0.7775], ["O", 0.7744, 0.9588, 0.5447], ["O", 0.4993, 0.3552, 0.9506], ["O", 0.3847, 0.8843, 0.9829], ["O", 0.0408, 0.8242, 0.0015], ["O", 0.4442, 0.5129, 0.7413], ["O", 0.0887, 0.7087, 0.7478], ["O", 0.6834, 0.5706, 0.6683], ["O", 0.0053, 0.8878, 0.8734], ["La", 0.6892, 0.1641, 0.55], ["Zr", 0.4402, 0.7659, 0.528], ["O", 0.1035, 0.3181, 0.5989], ["Zr", 0.7709, 0.7723, 0.5457], ["Zr", 0.7601, 0.4459, 0.7161], ["O", 0.9322, 0.6944, 0.9448], ["O", 0.0924, 0.3354, 0.9037], ["O", 0.6599, 0.5297, 0.5625]]}, "structure_after_r2scan": {"lattice_angstrom": [[11.106, 0.0, 0.0], [0.0, 11.106, 0.0], [0.0, 0.0, 30.911]], "sites_fractional": [["Si", 0.9866, 0.9617, 0.4478], ["Ge", 0.2489, 0.2542, 0.4619], ["Si", 0.0267, 0.5145, 0.4452], ["Ge", 0.2153, 0.7338, 0.4447], ["Si", 0.5071, 0.0152, 0.4538], ["Ge", 0.7198, 0.2266, 0.4454], ["Si", 0.4366, 0.4985, 0.4646], ["Ge", 0.778, 0.7524, 0.4416], ["Si", 0.1309, 0.3657, 0.4067], ["Ge", 0.3742, 0.1327, 0.4087], ["Si", 0.1174, 0.8738, 0.3992], ["Ge", 0.3695, 0.6235, 0.4065], ["Si", 0.619, 0.3766, 0.4047], ["Ge", 0.8836, 0.119, 0.4085], ["Si", 0.6164, 0.872, 0.4093], ["Ge", 0.8917, 0.6174, 0.398], ["Si", 0.0029, 0.2504, 0.3612], ["Ge", 0.2524, 0.005, 0.3603], ["Si", 0.0028, 0.7497, 0.3549], ["Ge", 0.2439, 0.4961, 0.3597], ["Si", 0.497, 0.2497, 0.3601], ["Ge", 0.7449, 0.9975, 0.3619], ["Si", 0.5007, 0.7475, 0.3617], ["Ge", 0.746, 0.4977, 0.3588], ["Si", 0.1223, 0.125, 0.3144], ["Ge", 0.3778, 0.375, 0.3144], ["Si", 0.1223, 0.625, 0.3144], ["Ge", 0.3778, 0.875, 0.3144], ["Si", 0.6223, 0.125, 0.3144], ["Ge", 0.8778, 0.375, 0.3144], ["Si", 0.6223, 0.625, 0.3144], ["Ge", 0.8778, 0.875, 0.3144], ["Si", 0.0027, 0.0, 0.2695], ["Ge", 0.2472, 0.25, 0.2695], ["Si", 0.0027, 0.5, 0.2695], ["Ge", 0.2472, 0.75, 0.2695], ["Si", 0.5027, 0.0, 0.2695], ["Ge", 0.7472, 0.25, 0.2695], ["Si", 0.5027, 0.5, 0.2695], ["Ge", 0.7472, 0.75, 0.2695], ["Si", 0.1223, 0.375, 0.2246], ["Ge", 0.3778, 0.125, 0.2246], ["Si", 0.1223, 0.875, 0.2246], ["Ge", 0.3778, 0.625, 0.2246], ["Si", 0.6223, 0.375, 0.2246], ["Ge", 0.8778, 0.125, 0.2246], ["Si", 0.6223, 0.875, 0.2246], ["Ge", 0.8778, 0.625, 0.2246], ["Si", 0.0027, 0.25, 0.1796], ["Ge", 0.2472, 0.0, 0.1796], ["Si", 0.0027, 0.75, 0.1796], ["Ge", 0.2472, 0.5, 0.1796], ["Si", 0.5027, 0.25, 0.1796], ["Ge", 0.7472, 0.0, 0.1796], ["Si", 0.5027, 0.75, 0.1796], ["Ge", 0.7472, 0.5, 0.1796], ["Si", 0.1223, 0.125, 0.1347], ["Ge", 0.3778, 0.375, 0.1347], ["Si", 0.1223, 0.625, 0.1347], ["Ge", 0.3778, 0.875, 0.1347], ["Si", 0.6223, 0.125, 0.1347], ["Ge", 0.8778, 0.375, 0.1347], ["Si", 0.6223, 0.625, 0.1347], ["Ge", 0.8778, 0.875, 0.1347], ["Si", 0.0005, 0.0012, 0.0918], ["Ge", 0.2518, 0.249, 0.0897], ["Si", 0.0053, 0.4959, 0.0908], ["Ge", 0.2473, 0.7442, 0.0878], ["Si", 0.5002, 0.0071, 0.0896], ["Ge", 0.7408, 0.2539, 0.0902], ["Si", 0.506, 0.4993, 0.0865], ["Ge", 0.7485, 0.75, 0.0873], ["Si", 0.1405, 0.386, 0.0466], ["Ge", 0.3894, 0.1402, 0.0411], ["Si", 0.1162, 0.8787, 0.0464], ["Ge", 0.3765, 0.6187, 0.0402], ["Si", 0.6124, 0.3587, 0.0391], ["Ge", 0.8819, 0.1327, 0.0495], ["Si", 0.622, 0.8868, 0.0445], ["Ge", 0.8756, 0.6101, 0.0446], ["Si", 0.006, 0.2629, 0.0098], ["Ge", 0.2624, 0.9887, 0.0083], ["Si", 0.0072, 0.6883, 0.9928], ["Ge", 0.2477, 0.4989, 0.9876], ["Si", 0.5177, 0.2241, 0.981], ["Ge", 0.7409, 0.0345, 0.0011], ["Si", 0.4817, 0.7805, 0.0027], ["Ge", 0.7703, 0.4596, 0.9985], ["O", 0.6805, 0.5532, 0.7611], ["O", 0.5773, 0.7545, 0.7189], ["O", 0.66, 0.1586, 0.9719], ["Zr", 0.079, 0.9869, 0.6445], ["Zr", 0.9252, 0.271, 0.6121], ["Zr", 0.3337, 0.4442, 0.6942], ["Zr", 0.383, 0.9768, 0.9206], ["O", 0.8269, 0.3867, 0.6567], ["O", 0.3223, 0.8605, 0.5718], ["O", 0.7342, 0.3053, 0.497], ["Zr", 0.0417, 0.3074, 0.7523], ["Zr", 0.8978, 0.3573, 0.9167], ["O", 0.3618, 0.2929, 0.6532], ["La", 0.4099, 0.9568, 0.8171], ["O", 0.3634, 0.3768, 0.4707], ["O", 0.859, 0.7078, 0.8145], ["O", 0.5459, 0.1614, 0.7869], ["Zr", 0.0308, 0.6936, 0.5913], ["Zr", 0.7497, 0.8614, 0.8183], ["O", 0.9127, 0.9367, 0.6145], ["O", 0.8256, 0.3857, 0.5735], ["O", 0.5854, 0.3522, 0.7006], ["O", 0.4662, 0.6915, 0.5907], ["O", 0.7038, 0.0695, 0.7151], ["O", 0.1098, 0.3591, 0.8056], ["Zr", 0.2484, 0.8023, 0.7294], ["O", 0.4297, 0.9643, 0.4954], ["O", 0.5351, 0.4298, 0.8217], ["O", 0.7614, 0.4659, 0.9403], ["O", 0.5504, 0.7499, 0.9573], ["O", 0.5968, 0.8006, 0.5221], ["O", 0.5991, 0.2579, 0.8801], ["Zr", 0.25, 0.9858, 0.5312], ["O", 0.5737, 0.4616, 0.4466], ["La", 0.7391, 0.5379, 0.8382], ["Zr", 0.259, 0.2523, 0.5966], ["O", 0.054, 0.1785, 0.9712], ["O", 0.5515, 0.3181, 0.5948], ["O", 0.1158, 0.6182, 0.465], ["O", 0.7203, 0.7216, 0.6076], ["O", 0.2958, 0.0526, 0.8706], ["O", 0.2308, 0.6365, 0.688], ["Zr", 0.4708, 0.4888, 0.5791], ["Zr", 0.679, 0.1144, 0.8986], ["O", 0.1512, 0.418, 0.7078], ["Zr", 0.0271, 0.0082, 0.7499], ["O", 0.3692, 0.7589, 0.774], ["O", 0.9422, 0.9467, 0.6975], ["O", 0.7955, 0.9788, 0.9485], ["Zr", 0.5513, 0.7474, 0.8931], ["O", 0.8518, 0.1936, 0.9008], ["La", 0.1014, 0.1187, 0.905], ["O", 0.6478, 0.896, 0.6588], ["O", 0.9595, 0.8056, 0.5468], ["O", 0.9423, 0.4596, 0.4833], ["O", 0.3083, 0.4245, 0.8707], ["O", 0.3641, 0.2823, 0.7352], ["O", 0.8991, 0.9212, 0.7856], ["O", 0.1305, 0.621, 0.9844], ["O", 0.9213, 0.1673, 0.7648], ["Zr", 0.581, 0.7233, 0.6509], ["Zr", 0.8015, 0.0116, 0.6593], ["O", 0.2643, 0.802, 0.4942], ["O", 0.2128, 0.1178, 0.6464], ["Zr", 0.1346, 0.4561, 0.8587], ["O", 0.9128, 0.4579, 0.8632], ["O", 0.8805, 0.6022, 0.5631], ["O", 0.4561, 0.1174, 0.9485], ["Zr", 0.0539, 0.5777, 0.7025], ["O", 0.5608, 0.567, 0.8904], ["Zr", 0.5511, 0.9484, 0.714], ["O", 0.1142, 0.0115, 0.5765], ["Zr", 0.9457, 0.9893, 0.5481], ["Zr", 0.5574, 0.2385, 0.6522], ["Zr", 0.5223, 0.332, 0.7686], ["O", 0.2165, 0.0046, 0.9519], ["O", 0.3969, 0.8085, 0.6721], ["O", 0.4103, 0.5395, 0.6427], ["O", 0.8775, 0.8714, 0.4641], ["O", 0.1102, 0.6322, 0.8426], ["O", 0.3909, 0.8166, 0.8816], ["Zr", 0.7923, 0.476, 0.5169], ["Zr", 0.0317, 0.7699, 0.8154], ["O", 0.1732, 0.9546, 0.7028], ["O", 0.9581, 0.6074, 0.6469], ["O", 0.7494, 0.0458, 0.8385], ["O", 0.9093, 0.36, 0.9872], ["O", 0.13, 0.8083, 0.6323], ["O", 0.1888, 0.6231, 0.5851], ["Zr", 0.3031, 0.1266, 0.703], ["O", 0.7189, 0.3118, 0.7656], ["O", 0.8866, 0.1584, 0.5619], ["O", 0.4441, 0.5748, 0.511], ["O", 0.4764, 0.0889, 0.6758], ["O", 0.6138, 0.1126, 0.4712], ["O", 0.3292, 0.3938, 0.5675], ["O", 0.7387, 0.7932, 0.8837], ["O", 0.705, 0.1473, 0.6275], ["O", 0.1493, 0.8992, 0.7852], ["Zr", 0.5221, 0.653, 0.7675], ["O", 0.9317, 0.4605, 0.7343], ["O", 0.5573, 0.9692, 0.8859], ["O", 0.3266, 0.126, 0.5577], ["O", 0.9508, 0.139, 0.6554], ["O", 0.3787, 0.9821, 0.7405], ["O", 0.0611, 0.0003, 0.4923], ["O", 0.625, 0.9365, 0.7764], ["Zr", 0.48, 0.4042, 0.8894], ["O", 0.1446, 0.1616, 0.7396], ["Zr", 0.2989, 0.7185, 0.6249], ["Zr", 0.879, 0.8412, 0.9189], ["Zr", 0.7847, 0.5324, 0.6146], ["O", 0.5972, 0.7299, 0.8221], ["O", 0.7651, 0.6581, 0.4906], ["Zr", 0.7278, 0.1267, 0.7779], ["O", 0.7643, 0.957, 0.5447], ["O", 0.4852, 0.3429, 0.9515], ["O", 0.3778, 0.8787, 0.9855], ["O", 0.0293, 0.832, 0.0054], ["O", 0.4291, 0.5096, 0.7434], ["O", 0.0798, 0.7059, 0.7471], ["O", 0.6753, 0.5702, 0.6689], ["O", 0.9917, 0.8803, 0.8721], ["La", 0.6754, 0.1583, 0.5495], ["Zr", 0.4302, 0.7666, 0.5275], ["O", 0.0911, 0.314, 0.6014], ["Zr", 0.7614, 0.7702, 0.5457], ["Zr", 0.7484, 0.4426, 0.7159], ["O", 0.9295, 0.6951, 0.9479], ["O", 0.0797, 0.3346, 0.9036], ["O", 0.651, 0.5264, 0.5635]]}, "definitions": "The barrier for holes is the channel's valence edge less the insulator's, and that for electrons is the insulator's conduction edge less the channel's. By our own rule, the glass's valence edge passes over one filled level for every 20 anions, which in oxides usually puts it 0.2 to 0.7 eV under the highest, and with nitrogen can put it further. Its conduction edge passes over up to as many empty levels that are spread over fewer than ten atoms.", "run_times": ["r²SCAN and HSE06 on the channel's crystal in our DFT code (8 atoms): 40 s on 16 vCPUs (AMD EPYC).", "melt, quench and vibrations of the glass with PET-MAD, 6 runs (103 atoms): 1,222 to 3,414 s each on 4 vCPUs (AMD EPYC, Intel Xeon).", "r²SCAN relaxation of the glass in our DFT code, 6 runs (103 atoms): 112 to 885 s each on 16 vCPUs (AMD EPYC, Intel Xeon).", "levels of the glass in our DFT code, once with HSE06 and twice with dielectric-dependent PBE0, 6 runs (103 atoms): 249 to 346 s each on 16 vCPUs (AMD EPYC, Intel Xeon).", "melt and quench of the insulator on the channel with PET-MAD, 10 runs (219 atoms): 599 to 1,039 s each on 16 vCPUs (AMD EPYC, Intel Xeon).", "r²SCAN relaxation of the stack in our DFT code, 10 runs (219 atoms): 155 to 654 s each on 16 vCPUs (Intel Xeon)."]}